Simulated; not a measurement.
{"material": "amorphous TiZnO₃ on 4H-SiC", "family": "amorphous insulators on GaN and silicon carbide", "design": {"channel": "4H-SiC", "host": "Ti", "guest": "Zn", "share": 0.5, "nitrogen": 0}, "what": "one periodic stack of amorphous TiZnO₃ and 4H-SiC(0001), with two interfaces", "formula": "Ti22Zn22C120H24O78Si120", "method": "Quenched from the melt with the learned potential PET-MAD, and partly relaxed in r²SCAN with the channel's inner planes held. The barriers use this stack's line-up, HSE06 edges for the channel, and dielectric-dependent PBE0 edges for the vibrating glass. The channel is two mirrored halves, whose backs are capped with hydrogen and face each other across a gap.", "check_against_measurements": {"summary": "Barriers for holes were compared with 18 photoemission values from three groups, mostly of simple oxides on GaN. A change of insulator within one group's values was 0.63 eV off, against 1.03 eV for predicting no change, but among the metal oxides alone it was hardly better than predicting no change. Barriers for electrons failed the same check (1.6 eV off, no better than no change), and oxynitrides, the interface's own dipole and the other properties are unchecked.", "properties": {"barrier for holes": {"bar": "missed, with an error in a change of 0.63 eV, where 0.5 was allowed and predicting no change gives 1.03", "least_change_taken_as_resolved": "0.65 eV"}}, "failed": {"barrier for electrons": "an error in a change of 1.63 eV, against a bar of 0.50 and 1.60 for predicting no change"}}, "known_limit": "Against 12 measured cases on GaN and SiC, ten of this method's conduction edges were within about 0.8 eV, as often high as low. MgO's was about 3 eV too low, and that of an oxide of Al and Ti 1.5 eV too high. So a change in the barrier for electrons between insulators was no better than predicting none.", "caveats": ["By our own rule, a cell is partly crystallised if its cations' strongest Bragg peak is over half a perfect crystal's. Glassy ones have 0.15 to 0.4 of it, and some lie between.", "The hybrid's gaps of these glasses can miss those of real films by about 2 eV either way. Silica's is 9.9 eV against a measured 8.9 (Afanas'ev and Stesmans, 2000), and MgO's barriers on GaN are 2.3 eV for holes and 0.1 for electrons, against a measured 1.2 and 2.8 (Supardan and colleagues, 2019)."], "quench_ps": 15.0, "partly_crystallised": false, "strongest_bragg_peak_of_the_cations": 0.218, "barriers_ev": {"electrons": -0.294, "holes": 2.036}, "r2scan_gap_at_one_k_point_ev": 1.751, "largest_force_left_ev_angstrom": 0.174, "structure_from_learned_potential": {"lattice_angstrom": [[9.228, 5.328, 0.0], [-9.228, 5.328, 0.0], [0.0, 0.0, 45.609]], "sites_fractional": [["Si", 0.0031, 0.504, 0.6001], ["Si", 0.1675, 0.8362, 0.6022], ["Si", 0.9995, 0.0056, 0.6031], ["Si", 0.1661, 0.3373, 0.6005], ["Si", 0.3321, 0.6707, 0.6012], ["Si", 0.3332, 0.1709, 0.601], ["Si", 0.4988, 0.5009, 0.6004], ["Si", 0.6651, 0.8359, 0.6015], ["Si", 0.4993, 0.0006, 0.6007], ["Si", 0.6652, 0.3334, 0.601], ["Si", 0.8308, 0.6686, 0.6014], ["Si", 0.8357, 0.169, 0.6007], ["C", 0.167, 0.6709, 0.5867], ["C", 0.3329, 0.0035, 0.5875], ["C", 0.1662, 0.1699, 0.5875], ["C", 0.3329, 0.5032, 0.5873], ["C", 0.4983, 0.8347, 0.5869], ["C", 0.4997, 0.3348, 0.5869], ["C", 0.665, 0.6676, 0.5871], ["C", 0.8339, 0.0019, 0.5874], ["C", 0.6671, 0.1674, 0.5875], ["C", 0.8335, 0.5017, 0.5876], ["C", 1.0, 0.8373, 0.5889], ["C", 0.0009, 0.3365, 0.5866], ["Si", 0.1668, 0.6677, 0.5457], ["Si", 0.333, 0.0005, 0.546], ["Si", 0.1663, 0.1669, 0.546], ["Si", 0.3332, 0.5007, 0.5458], ["Si", 0.4996, 0.8334, 0.5458], ["Si", 0.4999, 0.3335, 0.5456], ["Si", 0.6664, 0.6668, 0.5459], ["Si", 0.8336, 0.0001, 0.5461], ["Si", 0.6667, 0.1665, 0.5459], ["Si", 0.8333, 0.5003, 0.546], ["Si", 1.0, 0.8343, 0.5466], ["Si", 0.0002, 0.3337, 0.5455], ["C", 0.1667, 0.5, 0.532], ["C", 0.3333, 0.8333, 0.532], ["C", 0.1667, 1.0, 0.532], ["C", 0.3333, 0.3333, 0.532], ["C", 0.5, 0.6667, 0.532], ["C", 0.5, 0.1667, 0.532], ["C", 0.6667, 0.5, 0.532], ["C", 0.8333, 0.8333, 0.532], ["C", 0.6667, 1.0, 0.532], ["C", 0.8333, 0.3333, 0.532], ["C", 0.0, 0.6667, 0.532], ["C", 0.0, 0.1667, 0.532], ["Si", 0.1667, 0.5, 0.4904], ["Si", 0.3333, 0.8333, 0.4904], ["Si", 0.1667, 1.0, 0.4904], ["Si", 0.3333, 0.3333, 0.4904], ["Si", 0.5, 0.6667, 0.4904], ["Si", 0.5, 0.1667, 0.4904], ["Si", 0.6667, 0.5, 0.4904], ["Si", 0.8333, 0.8333, 0.4904], ["Si", 0.6667, 1.0, 0.4904], ["Si", 0.8333, 0.3333, 0.4904], ["Si", 0.0, 0.6667, 0.4904], ["Si", 0.0, 0.1667, 0.4904], ["C", 0.1667, 0.6667, 0.4766], ["C", 0.3333, 0.0, 0.4766], ["C", 0.1667, 0.1667, 0.4766], ["C", 0.3333, 0.5, 0.4766], ["C", 0.5, 0.8333, 0.4766], ["C", 0.5, 0.3333, 0.4766], ["C", 0.6667, 0.6667, 0.4766], ["C", 0.8333, 0.0, 0.4766], ["C", 0.6667, 0.1667, 0.4766], ["C", 0.8333, 0.5, 0.4766], ["C", 0.0, 0.8333, 0.4766], ["C", 0.0, 0.3333, 0.4766], ["Si", 0.1667, 0.6667, 0.4352], ["Si", 0.3333, 0.0, 0.4352], ["Si", 0.1667, 0.1667, 0.4352], ["Si", 0.3333, 0.5, 0.4352], ["Si", 0.5, 0.8333, 0.4352], ["Si", 0.5, 0.3333, 0.4352], ["Si", 0.6667, 0.6667, 0.4352], ["Si", 0.8333, 0.0, 0.4352], ["Si", 0.6667, 0.1667, 0.4352], ["Si", 0.8333, 0.5, 0.4352], ["Si", 0.0, 0.8333, 0.4352], ["Si", 0.0, 0.3333, 0.4352], ["C", 1.0, 0.5, 0.4216], ["C", 0.1667, 0.8333, 0.4216], ["C", 0.0, 0.0, 0.4216], ["C", 0.1667, 0.3333, 0.4216], ["C", 0.3333, 0.6667, 0.4216], ["C", 0.3333, 0.1667, 0.4216], ["C", 0.5, 0.5, 0.4216], ["C", 0.6667, 0.8333, 0.4216], ["C", 0.5, 1.0, 0.4216], ["C", 0.6667, 0.3333, 0.4216], ["C", 0.8333, 0.6667, 0.4216], ["C", 0.8333, 0.1667, 0.4216], ["Si", 1.0, 0.5, 0.38], ["Si", 0.1667, 0.8333, 0.38], ["Si", 0.0, 0.0, 0.38], ["Si", 0.1667, 0.3333, 0.38], ["Si", 0.3333, 0.6667, 0.38], ["Si", 0.3333, 0.1667, 0.38], ["Si", 0.5, 0.5, 0.38], ["Si", 0.6667, 0.8333, 0.38], ["Si", 0.5, 1.0, 0.38], ["Si", 0.6667, 0.3333, 0.38], ["Si", 0.8333, 0.6667, 0.38], ["Si", 0.8333, 0.1667, 0.38], ["C", 0.1667, 0.6667, 0.3662], ["C", 0.3333, 0.0, 0.3662], ["C", 0.1667, 0.1667, 0.3662], ["C", 0.3333, 0.5, 0.3662], ["C", 0.5, 0.8333, 0.3662], ["C", 0.5, 0.3333, 0.3662], ["C", 0.6667, 0.6667, 0.3662], ["C", 0.8333, 0.0, 0.3662], ["C", 0.6667, 0.1667, 0.3662], ["C", 0.8333, 0.5, 0.3662], ["C", 0.0, 0.8333, 0.3662], ["C", 0.0, 0.3333, 0.3662], ["H", 0.1667, 0.6667, 0.3427], ["H", 0.3333, 0.0, 0.3427], ["H", 0.1667, 0.1667, 0.3427], ["H", 0.3333, 0.5, 0.3427], ["H", 0.5, 0.8333, 0.3427], ["H", 0.5, 0.3333, 0.3427], ["H", 0.6667, 0.6667, 0.3427], ["H", 0.8333, 0.0, 0.3427], ["H", 0.6667, 0.1667, 0.3427], ["H", 0.8333, 0.5, 0.3427], ["H", 0.0, 0.8333, 0.3427], ["H", 0.0, 0.3333, 0.3427], ["Si", 0.9979, 0.4978, 0.0004], ["Si", 0.165, 0.8327, 0.9993], ["Si", 0.9967, 0.9969, 0.0016], ["Si", 0.1647, 0.3306, 0.9996], ["Si", 0.3324, 0.6643, 0.9985], ["Si", 0.3378, 0.1681, 0.0001], ["Si", 0.4982, 0.4996, 0.9985], ["Si", 0.6646, 0.8318, 0.9994], ["Si", 0.5007, 0.0041, 0.9989], ["Si", 0.668, 0.3382, 0.0013], ["Si", 0.8296, 0.6687, 0.9996], ["Si", 0.8344, 0.1715, 0.0], ["C", 0.1662, 0.6664, 0.0126], ["C", 0.3327, 0.9989, 0.0133], ["C", 0.1675, 0.1649, 0.0133], ["C", 0.3313, 0.499, 0.0133], ["C", 0.4985, 0.8347, 0.0123], ["C", 0.5, 0.3346, 0.014], ["C", 0.6644, 0.6667, 0.0137], ["C", 0.8308, 0.001, 0.0134], ["C", 0.6665, 0.1688, 0.0136], ["C", 0.834, 0.5036, 0.0138], ["C", 0.9988, 0.8316, 0.0142], ["C", 0.0004, 0.3338, 0.0144], ["Si", 0.1668, 0.6667, 0.0546], ["Si", 0.3332, 0.9996, 0.0549], ["Si", 0.1673, 0.1666, 0.055], ["Si", 0.333, 0.5, 0.0547], ["Si", 0.4996, 0.8335, 0.0545], ["Si", 0.4998, 0.3337, 0.0552], ["Si", 0.6661, 0.6666, 0.0549], ["Si", 0.8326, 0.0001, 0.055], ["Si", 0.6665, 0.1667, 0.0551], ["Si", 0.8335, 0.5009, 0.0552], ["Si", 0.9998, 0.8327, 0.0553], ["Si", 0.0003, 0.3336, 0.0554], ["C", 0.1667, 0.5, 0.0689], ["C", 0.3333, 0.8333, 0.0689], ["C", 0.1667, 1.0, 0.0689], ["C", 0.3333, 0.3333, 0.0689], ["C", 0.5, 0.6667, 0.0689], ["C", 0.5, 0.1667, 0.0689], ["C", 0.6667, 0.5, 0.0689], ["C", 0.8333, 0.8333, 0.0689], ["C", 0.6667, 1.0, 0.0689], ["C", 0.8333, 0.3333, 0.0689], ["C", 0.0, 0.6667, 0.0689], ["C", 0.0, 0.1667, 0.0689], ["Si", 0.1667, 0.5, 0.1104], ["Si", 0.3333, 0.8333, 0.1104], ["Si", 0.1667, 1.0, 0.1104], ["Si", 0.3333, 0.3333, 0.1104], ["Si", 0.5, 0.6667, 0.1104], ["Si", 0.5, 0.1667, 0.1104], ["Si", 0.6667, 0.5, 0.1104], ["Si", 0.8333, 0.8333, 0.1104], ["Si", 0.6667, 1.0, 0.1104], ["Si", 0.8333, 0.3333, 0.1104], ["Si", 0.0, 0.6667, 0.1104], ["Si", 0.0, 0.1667, 0.1104], ["C", 0.1667, 0.6667, 0.1242], ["C", 0.3333, 0.0, 0.1242], ["C", 0.1667, 0.1667, 0.1242], ["C", 0.3333, 0.5, 0.1242], ["C", 0.5, 0.8333, 0.1242], ["C", 0.5, 0.3333, 0.1242], ["C", 0.6667, 0.6667, 0.1242], ["C", 0.8333, 0.0, 0.1242], ["C", 0.6667, 0.1667, 0.1242], ["C", 0.8333, 0.5, 0.1242], ["C", 0.0, 0.8333, 0.1242], ["C", 0.0, 0.3333, 0.1242], ["Si", 0.1667, 0.6667, 0.1656], ["Si", 0.3333, 0.0, 0.1656], ["Si", 0.1667, 0.1667, 0.1656], ["Si", 0.3333, 0.5, 0.1656], ["Si", 0.5, 0.8333, 0.1656], ["Si", 0.5, 0.3333, 0.1656], ["Si", 0.6667, 0.6667, 0.1656], ["Si", 0.8333, 0.0, 0.1656], ["Si", 0.6667, 0.1667, 0.1656], ["Si", 0.8333, 0.5, 0.1656], ["Si", 0.0, 0.8333, 0.1656], ["Si", 0.0, 0.3333, 0.1656], ["C", 1.0, 0.5, 0.1793], ["C", 0.1667, 0.8333, 0.1793], ["C", 0.0, 0.0, 0.1793], ["C", 0.1667, 0.3333, 0.1793], ["C", 0.3333, 0.6667, 0.1793], ["C", 0.3333, 0.1667, 0.1793], ["C", 0.5, 0.5, 0.1793], ["C", 0.6667, 0.8333, 0.1793], ["C", 0.5, 1.0, 0.1793], ["C", 0.6667, 0.3333, 0.1793], ["C", 0.8333, 0.6667, 0.1793], ["C", 0.8333, 0.1667, 0.1793], ["Si", 1.0, 0.5, 0.2208], ["Si", 0.1667, 0.8333, 0.2208], ["Si", 0.0, 0.0, 0.2208], ["Si", 0.1667, 0.3333, 0.2208], ["Si", 0.3333, 0.6667, 0.2208], ["Si", 0.3333, 0.1667, 0.2208], ["Si", 0.5, 0.5, 0.2208], ["Si", 0.6667, 0.8333, 0.2208], ["Si", 0.5, 1.0, 0.2208], ["Si", 0.6667, 0.3333, 0.2208], ["Si", 0.8333, 0.6667, 0.2208], ["Si", 0.8333, 0.1667, 0.2208], ["C", 0.1667, 0.6667, 0.2346], ["C", 0.3333, 0.0, 0.2346], ["C", 0.1667, 0.1667, 0.2346], ["C", 0.3333, 0.5, 0.2346], ["C", 0.5, 0.8333, 0.2346], ["C", 0.5, 0.3333, 0.2346], ["C", 0.6667, 0.6667, 0.2346], ["C", 0.8333, 0.0, 0.2346], ["C", 0.6667, 0.1667, 0.2346], ["C", 0.8333, 0.5, 0.2346], ["C", 0.0, 0.8333, 0.2346], ["C", 0.0, 0.3333, 0.2346], ["H", 0.1667, 0.6667, 0.2581], ["H", 0.3333, 0.0, 0.2581], ["H", 0.1667, 0.1667, 0.2581], ["H", 0.3333, 0.5, 0.2581], ["H", 0.5, 0.8333, 0.2581], ["H", 0.5, 0.3333, 0.2581], ["H", 0.6667, 0.6667, 0.2581], ["H", 0.8333, 0.0, 0.2581], ["H", 0.6667, 0.1667, 0.2581], ["H", 0.8333, 0.5, 0.2581], ["H", 0.0, 0.8333, 0.2581], ["H", 0.0, 0.3333, 0.2581], ["O", 0.7882, 0.471, 0.7916], ["O", 0.0123, 0.5068, 0.6363], ["Zn", 0.059, 0.7983, 0.7598], ["O", 0.498, 0.8756, 0.8012], ["O", 0.6672, 0.9178, 0.7473], ["Zn", 0.0571, 0.9791, 0.8128], ["Ti", 0.3831, 0.1938, 0.8443], ["O", 0.1099, 0.0931, 0.9139], ["O", 0.8312, 0.7213, 0.7513], ["O", 0.8381, 0.0522, 0.6903], ["Zn", 0.4889, 0.8387, 0.9439], ["O", 0.0302, 0.9152, 0.7021], ["O", 0.271, 0.1314, 0.8087], ["O", 0.8062, 0.9603, 0.9162], ["Zn", 0.6008, 0.0303, 0.829], ["Zn", 0.6097, 0.8017, 0.8802], ["Ti", 0.5032, 0.543, 0.8247], ["Ti", 0.6942, 0.2952, 0.7744], ["O", 0.847, 0.1917, 0.9642], ["O", 0.335, 0.1872, 0.6374], ["O", 0.3156, 0.6708, 0.637], ["O", 0.7118, 0.2235, 0.9185], ["O", 0.7125, 0.0064, 0.8594], ["O", 0.3534, 0.1623, 0.9636], ["O", 0.1579, 0.1946, 0.6868], ["O", 0.4637, 0.077, 0.8495], ["Ti", 0.0264, 0.6254, 0.8752], ["O", 0.0438, 0.3205, 0.7923], ["Zn", 0.9696, 0.1286, 0.943], ["O", 0.168, 0.3461, 0.6372], ["O", 0.9833, 0.1134, 0.7448], ["O", 0.9711, 0.9392, 0.8541], ["Zn", 0.1415, 0.9729, 0.6637], ["O", 0.4947, 0.1119, 0.7656], ["Ti", 0.1628, 0.5117, 0.6641], ["O", 0.0117, 0.0272, 0.6392], ["Zn", 0.8346, 0.4961, 0.6539], ["O", 0.6689, 0.3446, 0.9651], ["O", 0.6604, 0.8317, 0.6363], ["Zn", 0.377, 0.9193, 0.878], ["O", 0.698, 0.7425, 0.6952], ["Ti", 0.379, 0.4424, 0.7196], ["O", 0.3403, 0.9997, 0.6815], ["Zn", 0.2315, 0.4005, 0.7729], ["Ti", 0.0684, 0.9384, 0.8854], ["Ti", 0.7751, 0.7898, 0.9326], ["O", 0.6836, 0.2376, 0.6924], ["O", 0.0349, 0.8031, 0.8005], ["O", 0.5006, 0.8853, 0.9023], ["O", 0.9592, 0.524, 0.9112], ["Zn", 0.1675, 0.0132, 0.9477], ["O", 0.1055, 0.5562, 0.8517], ["O", 0.8572, 0.176, 0.6362], ["Zn", 0.865, 0.7207, 0.7073], ["Zn", 0.8984, 0.0726, 0.8428], ["O", 0.8265, 0.6781, 0.9635], ["O", 0.7286, 0.1596, 0.7961], ["O", 0.3384, 0.662, 0.9622], ["Ti", 0.2163, 0.6573, 0.7288], ["O", 0.0721, 0.2541, 0.855], ["O", 0.9517, 0.8051, 0.9137], ["O", 0.5162, 0.3479, 0.7833], ["O", 0.1796, 0.8429, 0.638], ["Ti", 0.6742, 0.894, 0.7045], ["Zn", 0.14, 0.4272, 0.8305], ["Ti", 0.1503, 0.2614, 0.891], ["Zn", 0.7115, 0.0648, 0.8999], ["O", 0.2887, 0.2776, 0.7456], ["O", 0.5058, 0.017, 0.9622], ["O", 0.322, 0.4752, 0.8097], ["O", 0.2422, 0.1379, 0.8695], ["O", 0.2067, 0.6751, 0.6873], ["O", 0.6883, 0.4027, 0.7395], ["Zn", 0.8942, 0.6316, 0.8172], ["Zn", 0.53, 0.1702, 0.664], ["O", 0.663, 0.3314, 0.6368], ["O", 0.1719, 0.8371, 0.8795], ["O", 0.4929, 0.495, 0.9634], ["O", 0.5074, 0.8653, 0.6893], ["O", 0.9882, 0.9855, 0.9658], ["Zn", 0.3258, 0.4784, 0.9446], ["Ti", 0.3577, 0.1735, 0.7714], ["O", 0.0539, 0.6315, 0.7428], ["O", 0.0127, 0.3596, 0.6835], ["O", 0.3525, 0.8171, 0.7472], ["O", 0.3183, 0.4901, 0.6825], ["Ti", 0.9728, 0.1735, 0.6655], ["O", 0.1577, 0.8346, 0.9628], ["Zn", 0.9873, 0.669, 0.9429], ["O", 0.4894, 0.4917, 0.6368], ["Ti", 0.8107, 0.3738, 0.7132], ["O", 0.157, 0.3196, 0.9639], ["O", 0.8907, 0.0152, 0.7996], ["O", 0.4471, 0.3527, 0.6925], ["Ti", 0.8992, 0.1736, 0.7742], ["O", 0.5212, 0.6678, 0.8502], ["O", 0.4971, 0.2831, 0.9108], ["Ti", 0.1087, 0.0836, 0.7236], ["Zn", 0.7621, 0.84, 0.7761], ["O", 0.8334, 0.2793, 0.7487], ["O", 0.0029, 0.2845, 0.912], ["O", 0.3121, 0.421, 0.9022], ["Ti", 0.3371, 0.3382, 0.6621], ["O", 0.534, 0.5555, 0.7409], ["O", 0.66, 0.8258, 0.9632], ["O", 0.8181, 0.658, 0.6373], ["O", 0.9857, 0.4919, 0.9644], ["Ti", 0.5395, 0.2103, 0.9403], ["Ti", 0.8975, 0.3492, 0.9326], ["Ti", 0.6732, 0.5445, 0.7636], ["O", 0.1905, 0.0121, 0.7517], ["Ti", 0.3586, 0.8591, 0.6654], ["O", 0.494, 0.3926, 0.8499], ["Ti", 0.5159, 0.9412, 0.7663], ["Zn", 0.5173, 0.4617, 0.8955], ["O", 0.6364, 0.6652, 0.9077], ["Zn", 0.6544, 0.6722, 0.6553], ["O", 0.2499, 0.506, 0.7376], ["O", 0.4921, 0.9961, 0.6365], ["O", 0.8756, 0.6121, 0.8576], ["O", 0.6568, 0.6471, 0.7975], ["O", 0.8621, 0.547, 0.6941]]}, "structure_after_r2scan": {"lattice_angstrom": [[9.228, 5.328, 0.0], [-9.228, 5.328, 0.0], [0.0, 0.0, 45.609]], "sites_fractional": [["Si", 0.0037, 0.501, 0.6002], ["Si", 0.1685, 0.8332, 0.602], ["Si", 0.999, 0.0025, 0.6023], ["Si", 0.1658, 0.3339, 0.6002], ["Si", 0.3321, 0.6671, 0.6009], ["Si", 0.3326, 0.1671, 0.6004], ["Si", 0.4984, 0.4976, 0.6], ["Si", 0.6653, 0.8332, 0.6015], ["Si", 0.4997, 0.9976, 0.6006], ["Si", 0.6646, 0.3302, 0.6011], ["Si", 0.8316, 0.6655, 0.6014], ["Si", 0.8356, 0.1661, 0.6006], ["C", 0.1671, 0.668, 0.5868], ["C", 0.3334, 0.0006, 0.5875], ["C", 0.1658, 0.167, 0.5873], ["C", 0.3327, 0.5002, 0.5873], ["C", 0.4986, 0.832, 0.5871], ["C", 0.4997, 0.332, 0.5868], ["C", 0.6655, 0.6653, 0.5872], ["C", 0.8332, 0.9993, 0.5873], ["C", 0.6672, 0.1652, 0.5877], ["C", 0.8337, 0.4988, 0.5879], ["C", 0.0004, 0.8344, 0.589], ["C", 0.0007, 0.3338, 0.5867], ["Si", 0.1668, 0.6672, 0.5456], ["Si", 0.3331, 0.9999, 0.5459], ["Si", 0.1662, 0.1666, 0.5458], ["Si", 0.3331, 0.5002, 0.5456], ["Si", 0.4995, 0.8328, 0.5458], ["Si", 0.5, 0.333, 0.5455], ["Si", 0.6664, 0.6664, 0.5459], ["Si", 0.8334, 0.9996, 0.5459], ["Si", 0.6668, 0.1661, 0.5459], ["Si", 0.8334, 0.4997, 0.546], ["Si", 0.0001, 0.8337, 0.5465], ["Si", 0.0002, 0.3333, 0.5454], ["C", 0.1667, 0.5, 0.532], ["C", 0.3333, 0.8333, 0.532], ["C", 0.1667, 1.0, 0.532], ["C", 0.3333, 0.3333, 0.532], ["C", 0.5, 0.6667, 0.532], ["C", 0.5, 0.1667, 0.532], ["C", 0.6667, 0.5, 0.532], ["C", 0.8333, 0.8333, 0.532], ["C", 0.6667, 1.0, 0.532], ["C", 0.8333, 0.3333, 0.532], ["C", 0.0, 0.6667, 0.532], ["C", 0.0, 0.1667, 0.532], ["Si", 0.1667, 0.5, 0.4904], ["Si", 0.3333, 0.8333, 0.4904], ["Si", 0.1667, 1.0, 0.4904], ["Si", 0.3333, 0.3333, 0.4904], ["Si", 0.5, 0.6667, 0.4904], ["Si", 0.5, 0.1667, 0.4904], ["Si", 0.6667, 0.5, 0.4904], ["Si", 0.8333, 0.8333, 0.4904], ["Si", 0.6667, 1.0, 0.4904], ["Si", 0.8333, 0.3333, 0.4904], ["Si", 0.0, 0.6667, 0.4904], ["Si", 0.0, 0.1667, 0.4904], ["C", 0.1667, 0.6667, 0.4766], ["C", 0.3333, 0.0, 0.4766], ["C", 0.1667, 0.1667, 0.4766], ["C", 0.3333, 0.5, 0.4766], ["C", 0.5, 0.8333, 0.4766], ["C", 0.5, 0.3333, 0.4766], ["C", 0.6667, 0.6667, 0.4766], ["C", 0.8333, 0.0, 0.4766], ["C", 0.6667, 0.1667, 0.4766], ["C", 0.8333, 0.5, 0.4766], ["C", 0.0, 0.8333, 0.4766], ["C", 0.0, 0.3333, 0.4766], ["Si", 0.1667, 0.6667, 0.4352], ["Si", 0.3333, 0.0, 0.4352], ["Si", 0.1667, 0.1667, 0.4352], ["Si", 0.3333, 0.5, 0.4352], ["Si", 0.5, 0.8333, 0.4352], ["Si", 0.5, 0.3333, 0.4352], ["Si", 0.6667, 0.6667, 0.4352], ["Si", 0.8333, 0.0, 0.4352], ["Si", 0.6667, 0.1667, 0.4352], ["Si", 0.8333, 0.5, 0.4352], ["Si", 0.0, 0.8333, 0.4352], ["Si", 0.0, 0.3333, 0.4352], ["C", 1.0, 0.5, 0.4216], ["C", 0.1667, 0.8333, 0.4216], ["C", 0.0, 0.0, 0.4216], ["C", 0.1667, 0.3333, 0.4216], ["C", 0.3333, 0.6667, 0.4216], ["C", 0.3333, 0.1667, 0.4216], ["C", 0.5, 0.5, 0.4216], ["C", 0.6667, 0.8333, 0.4216], ["C", 0.5, 1.0, 0.4216], ["C", 0.6667, 0.3333, 0.4216], ["C", 0.8333, 0.6667, 0.4216], ["C", 0.8333, 0.1667, 0.4216], ["Si", 1.0, 0.5, 0.38], ["Si", 0.1667, 0.8333, 0.38], ["Si", 0.0, 0.0, 0.38], ["Si", 0.1667, 0.3333, 0.38], ["Si", 0.3333, 0.6667, 0.38], ["Si", 0.3333, 0.1667, 0.38], ["Si", 0.5, 0.5, 0.38], ["Si", 0.6667, 0.8333, 0.38], ["Si", 0.5, 1.0, 0.38], ["Si", 0.6667, 0.3333, 0.38], ["Si", 0.8333, 0.6667, 0.38], ["Si", 0.8333, 0.1667, 0.38], ["C", 0.1667, 0.6667, 0.3662], ["C", 0.3333, 0.0, 0.3662], ["C", 0.1667, 0.1667, 0.3662], ["C", 0.3333, 0.5, 0.3662], ["C", 0.5, 0.8333, 0.3662], ["C", 0.5, 0.3333, 0.3662], ["C", 0.6667, 0.6667, 0.3662], ["C", 0.8333, 0.0, 0.3662], ["C", 0.6667, 0.1667, 0.3662], ["C", 0.8333, 0.5, 0.3662], ["C", 0.0, 0.8333, 0.3662], ["C", 0.0, 0.3333, 0.3662], ["H", 0.1667, 0.6667, 0.3427], ["H", 0.3333, 0.0, 0.3427], ["H", 0.1667, 0.1667, 0.3427], ["H", 0.3333, 0.5, 0.3427], ["H", 0.5, 0.8333, 0.3427], ["H", 0.5, 0.3333, 0.3427], ["H", 0.6667, 0.6667, 0.3427], ["H", 0.8333, 0.0, 0.3427], ["H", 0.6667, 0.1667, 0.3427], ["H", 0.8333, 0.5, 0.3427], ["H", 0.0, 0.8333, 0.3427], ["H", 0.0, 0.3333, 0.3427], ["Si", 0.9984, 0.4977, 0.0005], ["Si", 0.1659, 0.8329, 0.9994], ["Si", 0.9979, 0.9971, 0.0017], ["Si", 0.1647, 0.3301, 0.9998], ["Si", 0.3327, 0.6644, 0.9987], ["Si", 0.338, 0.1672, 0.9997], ["Si", 0.4992, 0.4996, 0.9986], ["Si", 0.6657, 0.8319, 0.9998], ["Si", 0.5002, 0.0025, 0.9987], ["Si", 0.6694, 0.3368, 0.001], ["Si", 0.831, 0.6689, 1.0], ["Si", 0.8336, 0.1708, 0.0008], ["C", 0.1666, 0.6662, 0.0126], ["C", 0.3333, 0.999, 0.0133], ["C", 0.1683, 0.1649, 0.0133], ["C", 0.3317, 0.4986, 0.0133], ["C", 0.4992, 0.8343, 0.0124], ["C", 0.5014, 0.3342, 0.0135], ["C", 0.665, 0.6664, 0.0138], ["C", 0.8319, 0.0011, 0.0135], ["C", 0.6658, 0.1677, 0.0137], ["C", 0.8341, 0.5028, 0.0138], ["C", 0.9997, 0.832, 0.0142], ["C", 0.0007, 0.3337, 0.0144], ["Si", 0.1668, 0.6665, 0.0547], ["Si", 0.3332, 0.9996, 0.0549], ["Si", 0.1675, 0.1665, 0.055], ["Si", 0.3329, 0.4998, 0.0547], ["Si", 0.4996, 0.8334, 0.0546], ["Si", 0.5001, 0.3335, 0.055], ["Si", 0.6661, 0.6664, 0.055], ["Si", 0.8327, 0.0001, 0.0552], ["Si", 0.6661, 0.1665, 0.0551], ["Si", 0.8333, 0.5007, 0.0552], ["Si", 1.0, 0.8328, 0.0553], ["Si", 0.0005, 0.3337, 0.0554], ["C", 0.1667, 0.5, 0.0689], ["C", 0.3333, 0.8333, 0.0689], ["C", 0.1667, 1.0, 0.0689], ["C", 0.3333, 0.3333, 0.0689], ["C", 0.5, 0.6667, 0.0689], ["C", 0.5, 0.1667, 0.0689], ["C", 0.6667, 0.5, 0.0689], ["C", 0.8333, 0.8333, 0.0689], ["C", 0.6667, 1.0, 0.0689], ["C", 0.8333, 0.3333, 0.0689], ["C", 0.0, 0.6667, 0.0689], ["C", 0.0, 0.1667, 0.0689], ["Si", 0.1667, 0.5, 0.1104], ["Si", 0.3333, 0.8333, 0.1104], ["Si", 0.1667, 1.0, 0.1104], ["Si", 0.3333, 0.3333, 0.1104], ["Si", 0.5, 0.6667, 0.1104], ["Si", 0.5, 0.1667, 0.1104], ["Si", 0.6667, 0.5, 0.1104], ["Si", 0.8333, 0.8333, 0.1104], ["Si", 0.6667, 1.0, 0.1104], ["Si", 0.8333, 0.3333, 0.1104], ["Si", 0.0, 0.6667, 0.1104], ["Si", 0.0, 0.1667, 0.1104], ["C", 0.1667, 0.6667, 0.1242], ["C", 0.3333, 0.0, 0.1242], ["C", 0.1667, 0.1667, 0.1242], ["C", 0.3333, 0.5, 0.1242], ["C", 0.5, 0.8333, 0.1242], ["C", 0.5, 0.3333, 0.1242], ["C", 0.6667, 0.6667, 0.1242], ["C", 0.8333, 0.0, 0.1242], ["C", 0.6667, 0.1667, 0.1242], ["C", 0.8333, 0.5, 0.1242], ["C", 0.0, 0.8333, 0.1242], ["C", 0.0, 0.3333, 0.1242], ["Si", 0.1667, 0.6667, 0.1656], ["Si", 0.3333, 0.0, 0.1656], ["Si", 0.1667, 0.1667, 0.1656], ["Si", 0.3333, 0.5, 0.1656], ["Si", 0.5, 0.8333, 0.1656], ["Si", 0.5, 0.3333, 0.1656], ["Si", 0.6667, 0.6667, 0.1656], ["Si", 0.8333, 0.0, 0.1656], ["Si", 0.6667, 0.1667, 0.1656], ["Si", 0.8333, 0.5, 0.1656], ["Si", 0.0, 0.8333, 0.1656], ["Si", 0.0, 0.3333, 0.1656], ["C", 1.0, 0.5, 0.1793], ["C", 0.1667, 0.8333, 0.1793], ["C", 0.0, 0.0, 0.1793], ["C", 0.1667, 0.3333, 0.1793], ["C", 0.3333, 0.6667, 0.1793], ["C", 0.3333, 0.1667, 0.1793], ["C", 0.5, 0.5, 0.1793], ["C", 0.6667, 0.8333, 0.1793], ["C", 0.5, 1.0, 0.1793], ["C", 0.6667, 0.3333, 0.1793], ["C", 0.8333, 0.6667, 0.1793], ["C", 0.8333, 0.1667, 0.1793], ["Si", 1.0, 0.5, 0.2208], ["Si", 0.1667, 0.8333, 0.2208], ["Si", 0.0, 0.0, 0.2208], ["Si", 0.1667, 0.3333, 0.2208], ["Si", 0.3333, 0.6667, 0.2208], ["Si", 0.3333, 0.1667, 0.2208], ["Si", 0.5, 0.5, 0.2208], ["Si", 0.6667, 0.8333, 0.2208], ["Si", 0.5, 1.0, 0.2208], ["Si", 0.6667, 0.3333, 0.2208], ["Si", 0.8333, 0.6667, 0.2208], ["Si", 0.8333, 0.1667, 0.2208], ["C", 0.1667, 0.6667, 0.2346], ["C", 0.3333, 0.0, 0.2346], ["C", 0.1667, 0.1667, 0.2346], ["C", 0.3333, 0.5, 0.2346], ["C", 0.5, 0.8333, 0.2346], ["C", 0.5, 0.3333, 0.2346], ["C", 0.6667, 0.6667, 0.2346], ["C", 0.8333, 0.0, 0.2346], ["C", 0.6667, 0.1667, 0.2346], ["C", 0.8333, 0.5, 0.2346], ["C", 0.0, 0.8333, 0.2346], ["C", 0.0, 0.3333, 0.2346], ["H", 0.1667, 0.6667, 0.2581], ["H", 0.3333, 0.0, 0.2581], ["H", 0.1667, 0.1667, 0.2581], ["H", 0.3333, 0.5, 0.2581], ["H", 0.5, 0.8333, 0.2581], ["H", 0.5, 0.3333, 0.2581], ["H", 0.6667, 0.6667, 0.2581], ["H", 0.8333, 0.0, 0.2581], ["H", 0.6667, 0.1667, 0.2581], ["H", 0.8333, 0.5, 0.2581], ["H", 0.0, 0.8333, 0.2581], ["H", 0.0, 0.3333, 0.2581], ["O", 0.779, 0.4258, 0.7924], ["O", 0.0146, 0.5014, 0.6366], ["Zn", 0.0612, 0.776, 0.7587], ["O", 0.5141, 0.8357, 0.7996], ["O", 0.6738, 0.8926, 0.746], ["Zn", 0.0657, 0.9482, 0.8122], ["Ti", 0.3963, 0.1417, 0.8417], ["O", 0.1295, 0.1038, 0.9107], ["O", 0.8314, 0.6911, 0.7503], ["O", 0.8438, 0.0388, 0.6898], ["Zn", 0.4942, 0.8372, 0.9442], ["O", 0.0337, 0.8945, 0.7003], ["O", 0.2766, 0.0932, 0.8071], ["O", 0.8237, 0.9743, 0.9178], ["Zn", 0.6209, 0.9947, 0.8269], ["Zn", 0.6113, 0.7754, 0.8781], ["Ti", 0.5155, 0.4955, 0.8243], ["Ti", 0.7164, 0.2678, 0.7711], ["O", 0.8422, 0.1911, 0.9649], ["O", 0.3306, 0.1781, 0.6368], ["O", 0.3159, 0.6625, 0.6371], ["O", 0.6965, 0.2046, 0.9174], ["O", 0.7229, 0.9742, 0.8595], ["O", 0.3536, 0.1616, 0.9631], ["O", 0.1584, 0.1788, 0.6858], ["O", 0.4768, 0.0259, 0.8459], ["Ti", 0.0185, 0.5934, 0.8748], ["O", 0.0588, 0.2884, 0.7927], ["Zn", 0.9722, 0.137, 0.9447], ["O", 0.167, 0.3394, 0.6374], ["O", 0.9844, 0.0763, 0.7439], ["O", 0.9927, 0.9212, 0.8535], ["Zn", 0.144, 0.968, 0.662], ["O", 0.5102, 0.0982, 0.7669], ["Ti", 0.165, 0.506, 0.6635], ["O", 0.0096, 0.0225, 0.6387], ["Zn", 0.8355, 0.4908, 0.6535], ["O", 0.6781, 0.3402, 0.9642], ["O", 0.6619, 0.8287, 0.6365], ["Zn", 0.3706, 0.8836, 0.8771], ["O", 0.7004, 0.7272, 0.6946], ["Ti", 0.3792, 0.4212, 0.7189], ["O", 0.3482, 0.9957, 0.6818], ["Zn", 0.2498, 0.385, 0.7739], ["Ti", 0.0913, 0.9306, 0.8853], ["Ti", 0.7936, 0.805, 0.9347], ["O", 0.699, 0.2208, 0.6914], ["O", 0.0295, 0.7688, 0.7991], ["O", 0.504, 0.8617, 0.9011], ["O", 0.9378, 0.5121, 0.9119], ["Zn", 0.1655, 0.0109, 0.9466], ["O", 0.1019, 0.5129, 0.855], ["O", 0.8573, 0.1703, 0.6363], ["Zn", 0.8659, 0.7012, 0.7067], ["Zn", 0.9135, 0.0464, 0.8445], ["O", 0.831, 0.6801, 0.9639], ["O", 0.7345, 0.1151, 0.7921], ["O", 0.339, 0.6624, 0.9624], ["Ti", 0.2308, 0.6444, 0.7291], ["O", 0.0858, 0.2282, 0.8567], ["O", 0.9739, 0.8191, 0.9161], ["O", 0.4993, 0.3357, 0.7804], ["O", 0.1823, 0.8373, 0.638], ["Ti", 0.6786, 0.8798, 0.7034], ["Zn", 0.1506, 0.4007, 0.8314], ["Ti", 0.1404, 0.2699, 0.895], ["Zn", 0.7055, 0.0459, 0.8998], ["O", 0.2864, 0.254, 0.7437], ["O", 0.5046, 0.0129, 0.9621], ["O", 0.3359, 0.454, 0.8116], ["O", 0.2816, 0.0779, 0.872], ["O", 0.2146, 0.6671, 0.6877], ["O", 0.7016, 0.3767, 0.739], ["Zn", 0.8692, 0.6049, 0.8151], ["Zn", 0.5392, 0.1648, 0.6644], ["O", 0.662, 0.3269, 0.6371], ["O", 0.166, 0.7968, 0.8806], ["O", 0.4939, 0.4942, 0.9635], ["O", 0.5117, 0.856, 0.6891], ["O", 0.9899, 0.9878, 0.9655], ["Zn", 0.3267, 0.481, 0.9456], ["Ti", 0.3633, 0.1503, 0.77], ["O", 0.0662, 0.6125, 0.7425], ["O", 0.0107, 0.3531, 0.6849], ["O", 0.3654, 0.8069, 0.7472], ["O", 0.3146, 0.475, 0.6831], ["Ti", 0.9738, 0.1607, 0.6643], ["O", 0.1599, 0.835, 0.963], ["Zn", 0.9918, 0.6682, 0.943], ["O", 0.4879, 0.4858, 0.6366], ["Ti", 0.841, 0.355, 0.7098], ["O", 0.1563, 0.3176, 0.9639], ["O", 0.8983, 0.985, 0.7995], ["O", 0.4491, 0.3379, 0.691], ["Ti", 0.9139, 0.1425, 0.774], ["O", 0.5387, 0.5946, 0.8573], ["O", 0.5115, 0.3067, 0.912], ["Ti", 0.1156, 0.0621, 0.7218], ["Zn", 0.7701, 0.8093, 0.7755], ["O", 0.8582, 0.2611, 0.7473], ["O", 0.9933, 0.2878, 0.9135], ["O", 0.3121, 0.4268, 0.9033], ["Ti", 0.3396, 0.3315, 0.6607], ["O", 0.5392, 0.5321, 0.7393], ["O", 0.6654, 0.8293, 0.9636], ["O", 0.8201, 0.6531, 0.6374], ["O", 0.9853, 0.4909, 0.9644], ["Ti", 0.5365, 0.2125, 0.9396], ["Ti", 0.8745, 0.3414, 0.9346], ["Ti", 0.6697, 0.506, 0.7615], ["O", 0.1998, 0.9899, 0.7497], ["Ti", 0.3635, 0.8543, 0.6654], ["O", 0.5112, 0.3357, 0.8415], ["Ti", 0.5321, 0.9206, 0.7667], ["Zn", 0.5214, 0.4791, 0.8971], ["O", 0.6569, 0.6788, 0.9102], ["Zn", 0.6551, 0.6667, 0.6543], ["O", 0.2632, 0.4941, 0.7393], ["O", 0.4943, 0.991, 0.6366], ["O", 0.876, 0.5882, 0.8555], ["O", 0.6741, 0.6158, 0.7986], ["O", 0.867, 0.5275, 0.6942]]}, "definitions": "The barrier for holes is the channel's valence edge less the insulator's, and that for electrons is the insulator's conduction edge less the channel's. By our own rule, the glass's valence edge passes over one filled level for every 20 anions, which in oxides usually puts it 0.2 to 0.7 eV under the highest, and with nitrogen can put it further. Its conduction edge passes over up to as many empty levels that are spread over fewer than ten atoms.", "run_times": ["r²SCAN and HSE06 on the channel's crystal (8 atoms): 8 s on 16 vCPUs (Intel Xeon).", "melt, quench and vibrations of the glass with PET-MAD, 6 runs (115 atoms): 2,276 to 3,147 s each on 4 vCPUs (AMD EPYC).", "r²SCAN relaxation of the glass in the DFT code, 6 runs (115 atoms): 285 to 706 s each on 16 vCPUs (AMD EPYC, Intel Xeon).", "levels of the glass in the DFT code, once with HSE06 and twice with dielectric-dependent PBE0, 6 runs (115 atoms): 351 to 687 s each on 16 vCPUs (AMD EPYC, Intel Xeon).", "melt and quench of the insulator on the channel with PET-MAD, 10 runs (290 atoms): 1,409 to 2,387 s each on 16 vCPUs (AMD EPYC).", "r²SCAN relaxation of the stack in the DFT code, 10 runs (386 atoms): 300 to 532 s each on 16 vCPUs (AMD EPYC, Intel Xeon)."]}